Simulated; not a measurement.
{"formula": "Ca5Ge2As6", "space_group": "Pbam", "property": "relaxed structure and formation energy", "method": {"name": "r²SCAN", "program": "dft", "known_error": "On compounds other than oxides and halides in our tests, it missed measured formation enthalpies by 0.06 eV per atom and volumes by 1.6% on average. Its competing phases and elements may have used any of our builds. Put on one zero, their energies agreed within 0.13 meV per atom in nine of ten, but about one magnetic run in fifty ended in another state."}, "notes": ["A learned potential took the relaxation's first steps, and DFT finished it. No distortion of lower symmetry was looked for, except any that an order of spins or orbitals brings, so the crystal may be unstable against one.", "The hull is built from a list of measured and predicted phases of these elements, in the same method. Most of those were relaxed by a learned potential and then loosely by DFT, which in a few left the potential's cell as it was.", "A label such as Ca1 counts that element's sites, in the structure's order.", "The formation energy is relative to fcc Ca, diamond Ge and black As (not its usual form).", "Our list of phases has no other structure of this formula, so none was compared."], "caution": "Some of these results are doubtful; see the notes after them.", "values": {"formation_energy_eV_per_atom": -1.016, "energy_above_hull_meV_per_atom": 26, "cohesive_energy_eV_per_atom": 3.74, "band_gap_eV": 0.18, "gap_is_direct": false, "least_direct_gap_eV": 0.26, "density_g_per_cm3": 4.17, "volume_Å3_per_atom": 24.34, "magnetic_order": "none", "dimensions_of_bonding": 3, "is_polar": false, "nearest_neighbours_Å": {"Ge–As": 2.43, "Ca–As": 2.93}, "neighbours": {"Ca1 and Ca2": "6 As at 2.93 to 3.07 Å [CaAs₆ octahedron, angles 83 to 96°]", "Ca3": "7 As (4 at 3.10, 1 at 3.18 and 2 at 3.23 Å)", "Ge": "4 As (1 at 2.43, 1 at 2.46 and 2 at 2.54 Å) [GeAs₄ tetrahedron, angles 102 to 113°]", "As1": "2 Ge at 2.54 Å (105° apart) and 4 Ca (2 at 3.02, 1 at 3.07 and 1 at 3.18 Å)", "As2 and As3": "1 Ge at 2.43 to 2.46 Å and 6 Ca at 2.93 to 3.23 Å"}, "shortest_distances_of_other_pairs_Å": {"Ca–Ge": 3.46, "Ca–Ca": 3.52}, "lowest_mixture_of_other_formulas": [{"formula": "Ca3Ge2As4", "space_group": "P2_1/c", "share_of_atoms": 0.692, "formation_energy_eV_per_atom": -0.933, "structure_is_from": "the Materials Project"}, {"formula": "CaAs", "space_group": "P-62m", "share_of_atoms": 0.308, "formation_energy_eV_per_atom": -1.288, "structure_is_from": "the Materials Project"}], "energy_above_that_mixture_meV_per_atom": 26}, "structure": {"cell": {"a": 11.806, "b": 13.302, "c": 4.029}, "sites": [["Ca", "2a", 0, 0, 0], ["Ca", "4g", 0.1235, 0.2405, 0], ["Ca", "4g", 0.1303, 0.5662, 0], ["Ge", "4h", 0.2144, 0.895, 0.5], ["As", "4g", 0.1313, 0.8049, 0], ["As", "4h", 0.0795, 0.3953, 0.5], ["As", "4h", 0.1709, 0.0756, 0.5]], "relaxed_in": "r²SCAN", "before_relaxation": {"source": "a guess, made by putting other elements into another crystal's structure, and relaxing or resizing it with learned potentials", "space_group": "Pbam", "cell": {"a": 11.808, "b": 13.277, "c": 4.055}, "sites": [["Ca", "2a", 0, 0, 0], ["Ca", "4g", 0.122, 0.24, 0], ["Ca", "4g", 0.1296, 0.5671, 0], ["Ge", "4h", 0.2146, 0.8947, 0.5], ["As", "4g", 0.1334, 0.806, 0], ["As", "4h", 0.0803, 0.393, 0.5], ["As", "4h", 0.1712, 0.0754, 0.5]]}}, "notes_on_the_results": {"notes": ["With a gap as narrow as this crystal's, r²SCAN can put the wrong valley lowest, as it does in Ge.", "Through its 6 As, Ca1 shares faces with 2 Ca, edges with 4 Ca and 4 Ge, and corners with 12 Ca (Ca–As–Ca 124 to 158°). Through its 6 As, Ca2 shares faces with 3 Ca, edges with 3 Ca and 2 Ge, and corners with 11 Ca (Ca–As–Ca 124 to 158°) and 4 Ge. Through its 7 As, Ca3 shares faces with 5 Ca, edges with 4 Ca and 2 Ge, and corners with 9 Ca and 4 Ge. Through its 4 As, Ge shares edges with 6 Ca, and corners with 8 Ca and 2 Ge (Ge–As–Ge 105°).", "The relaxed crystal is itself among the listed phases, one built by analogy with a form of Ca₅Sn₂As₆.", "No moments survive from a start with parallel spins.", "The band gap is indirect, from the zone-boundary point k = (0, 0.5, 0) to Γ. At their nearest, the two edges' k-points lie 0.24 Å⁻¹ apart. The least direct gap lies at Γ. Here k is in the reciprocal axes of the conventional cell.", "In r²SCAN, a gap as narrow as this crystal's is often half the real one, or less."]}, "run_times": {"relaxation_and_ground_state": ["The learned potential PET-MAD, first guess at the structure, which DFT may not use (26 atoms): 14 s on 4 vCPUs (AMD EPYC).", "r²SCAN single point, 3 runs (26 atoms, 20 k-points): from 16 s (light settings) to 45 s (spin-polarised) on 4 vCPUs (AMD EPYC), summing to 88 s.", "r²SCAN single point (26 atoms, 84 k-points): 21 s on 16 vCPUs (AMD EPYC).", "r²SCAN relaxation (26 atoms, 32 k-points, 8 steps): 30 s on 16 vCPUs (AMD EPYC).", "r²SCAN single point with band energies, 2 runs (26 atoms, 40 k-points): 17 s (bands at 15 k-points) and 46 s (bands at 75 k-points) on 16 vCPUs (AMD EPYC).", "Together these used 37 vCPU-minutes."]}}